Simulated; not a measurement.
{"formula": "Cu4Hf7S16", "space_group": "R3m", "property": "electric field gradients and quadrupole couplings", "method": {"name": "r²SCAN", "program": "dft", "known_error": "In our tests on 74 crystals, 83 quadrupole couplings of various elements lay typically 10% from the measured ones, and within 25% four times in five, though small ones can be far off."}, "notes": ["The gradients are for atoms at rest. Vzz is the tensor's principal value of largest size. A coupling is the size of eQVzz/h, for the isotope's tabulated quadrupole moment Q (Stone, IAEA, INDC(NDS)-0833, 2021). A site's number counts its element's sites in the structure's order.", "Spin–orbit coupling is left out, which can move the gradients at and beside Hf. In our tests it moved some heavy elements' by next to nothing, and Bi's in Bi₂Se₃ by over half.", "The remaining notes are on the crystal's structure and ground state.", "r²SCAN puts Cu's and Ag's filled d levels too high, so such a compound's gap is typically 0.6 to 1.1 eV too narrow, and can close."], "caution": "Some of these results are doubtful; see the notes after them.", "structure": {"cell": {"a": 7.366, "c": 35.621}, "sites": [["Cu", "3a", 0, 0, 0], ["Cu", "3a", 0, 0, 0.1188], ["Cu", "3a", 0, 0, 0.287], ["Cu", "3a", 0, 0, 0.6202], ["Hf", "3a", 0, 0, 0.81], ["Hf", "9b", 0.1614, 0.8386, 0.3892], ["Hf", "9b", 0.1675, 0.8325, 0.8927], ["S", "3a", 0, 0, 0.1845], ["S", "3a", 0, 0, 0.4305], ["S", "3a", 0, 0, 0.6841], ["S", "3a", 0, 0, 0.9334], ["S", "9b", 0.1601, 0.8399, 0.7656], ["S", "9b", 0.1677, 0.8323, 0.2634], ["S", "9b", 0.1705, 0.8295, 0.0176], ["S", "9b", 0.1742, 0.8258, 0.5175]], "relaxed_in": "r²SCAN", "starting_structure": "a guess, made by putting other elements into another crystal's structure, and relaxing or resizing it with learned potentials"}, "values": {"sites": {"Cu1": {"Vzz_1e21_V_per_m2": 2.29, "asymmetry": 0.0, "Vzz_axis": "along c (towards a neighbouring S)", "isotope": "63Cu", "quadrupole_coupling_size_MHz": 12.2, "highest_NQR_line_MHz": 6.08}, "Cu2": {"Vzz_1e21_V_per_m2": 1.19, "asymmetry": 0.0, "Vzz_axis": "along c (towards a neighbouring S)", "isotope": "63Cu", "quadrupole_coupling_size_MHz": 6.35, "highest_NQR_line_MHz": 3.18}, "Cu3": {"Vzz_1e21_V_per_m2": 4.97, "asymmetry": 0.0, "Vzz_axis": "along c", "isotope": "63Cu", "quadrupole_coupling_size_MHz": 26.4, "highest_NQR_line_MHz": 13.2}, "Cu4": {"Vzz_1e21_V_per_m2": 0.37, "asymmetry": 0.0, "Vzz_axis": "along c (towards a neighbouring S)", "isotope": "63Cu", "quadrupole_coupling_size_MHz": 1.97, "highest_NQR_line_MHz": 0.986}, "Hf1": {"Vzz_1e21_V_per_m2": 0.81, "asymmetry": 0.0, "isotope": "177Hf", "quadrupole_coupling_size_MHz": 66.3, "highest_NQR_line_MHz": 14.2}, "Hf2": {"Vzz_1e21_V_per_m2": -4.74, "asymmetry": 0.76, "isotope": "177Hf", "quadrupole_coupling_size_MHz": 387, "highest_NQR_line_MHz": 77.7}, "Hf3": {"Vzz_1e21_V_per_m2": 10.1, "asymmetry": 0.82, "isotope": "177Hf", "quadrupole_coupling_size_MHz": 822, "highest_NQR_line_MHz": 163}, "S1": {"Vzz_1e21_V_per_m2": 2.52, "asymmetry": 0.0, "isotope": "33S", "quadrupole_coupling_size_MHz": 4.23, "highest_NQR_line_MHz": 2.11}, "S2": {"Vzz_1e21_V_per_m2": -0.37, "asymmetry": 0.0, "isotope": "33S", "quadrupole_coupling_size_MHz": 0.626, "highest_NQR_line_MHz": 0.313}, "S3": {"Vzz_1e21_V_per_m2": 2.1, "asymmetry": 0.0, "isotope": "33S", "quadrupole_coupling_size_MHz": 3.52, "highest_NQR_line_MHz": 1.76}, "S4": {"Vzz_1e21_V_per_m2": 1.79, "asymmetry": 0.0, "isotope": "33S", "quadrupole_coupling_size_MHz": 3.01, "highest_NQR_line_MHz": 1.5}, "S5": {"Vzz_1e21_V_per_m2": 2.82, "asymmetry": 0.59, "isotope": "33S", "quadrupole_coupling_size_MHz": 4.73, "highest_NQR_line_MHz": 2.5}, "S6": {"Vzz_1e21_V_per_m2": 3.65, "asymmetry": 0.44, "isotope": "33S", "quadrupole_coupling_size_MHz": 6.12, "highest_NQR_line_MHz": 3.16}, "S7": {"Vzz_1e21_V_per_m2": 2.06, "asymmetry": 0.11, "isotope": "33S", "quadrupole_coupling_size_MHz": 3.46, "highest_NQR_line_MHz": 1.74}, "S8": {"Vzz_1e21_V_per_m2": -2.42, "asymmetry": 0.28, "isotope": "33S", "quadrupole_coupling_size_MHz": 4.05, "highest_NQR_line_MHz": 2.05}}}, "ground_state": {"method": "r²SCAN", "program": "dft", "energy_above_hull_meV_per_atom": 0, "magnetic_order": "none"}, "notes_on_the_results": {"notes": ["By Löwdin's projections, Cu1's d orbitals hold 9.76 electrons, and dxy + dx²−y² − (dxz + dyz)/2 − dz² is −0.01, with z along the axis of Vzz; Cu2's d orbitals hold 9.78 electrons, and dxy + dx²−y² − (dxz + dyz)/2 − dz² is 0.00, with z along the axis of Vzz; Cu3's d orbitals hold 9.73 electrons, and dxy + dx²−y² − (dxz + dyz)/2 − dz² is −0.05, with z along the axis of Vzz. These counts move charge from anions to cations, so they compare only between sites with like neighbours, and to about 0.03 electron. A positive imbalance makes Vzz more positive, but uneven p orbitals, which aren't counted, often outweigh it.", "Where the asymmetry is near 1, Vzz's sign and axis say little."]}, "run_times": {"this_property": ["r²SCAN single point with electric field gradients (27 atoms, 108 k-points): 32 s on 16 vCPUs (AMD EPYC).", "r²SCAN single point (27 atoms, 108 k-points): 67 s on 16 vCPUs (AMD EPYC).", "Together these used 26 vCPU-minutes."]}}